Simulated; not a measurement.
{"film": "amorphous In–Sn–Zn oxide (In:Sn:Zn = 4:1:1)", "defect": "one added H", "series": "Added H atoms in amorphous In–Sn–Zn oxide (In:Sn:Zn = 4:1:1), from site to site", "method": "Plane-wave PAW DFT in our DFT code, at the one k-point (¼, ¼, ¼) and at the film's own fixed lattice. r²SCAN found the structures, with the middle of a smooth cutoff at 330 eV in the searches and then at 540 eV. HSE06, DD-PBE0 and HISS are single points at those structures, at 510 eV. DD-PBE0 has 1/ε∞ = 0.248 of exact exchange, by the film's calculated ε∞, and HISS is a double range-separated hybrid. An even number of electrons was relaxed without spin, and then tested for a lower magnetic state in r²SCAN, but in the hybrids only at saddles with a narrow gap. \"HSE06, relaxed\" is no single point, but has each structure converged again in HSE06. At each charge DFT relaxed starting structures about the site, and for a full shell that stayed there a learned potential proposed more. The lowest form at the site was taken, which needn't be the lowest in the cell. Where hops were searched, it then settled, step by step, into any lower minimum that it reaches with its electrons kept, either over less than 0.2 eV or, if that minimum is no hop away, by a way no higher than its lowest hop. Values are for the settled form unless they say otherwise. H was searched throughout one sphere, of radius 3.5 Å about an O, so its forms lie at different places. At +1 it's a hydroxyl. At −1 it was searched as H⁻ on metal, and separately as a hydroxyl beside two electrons that metals trap within 4.2 Å of the H, and a level takes the lower of those in each method unless it says otherwise. That second search mostly began by drawing two metals together as the O between them made way, or by making room for a lone pair on any Sn, Sb or Ge. It had no learned potential, hops or settling, so how fast its form arises is unknown, and charge 0 wasn't started from it. A hop moves an O or H by over 1.5 Å to another site, or changes what an H is bonded to. It keeps any trapped electrons at every minimum and saddle on its way, and in r²SCAN has a barrier back of at least 0.15 eV. Its barrier is r²SCAN's highest saddle over the start, with no zero-point energy or correction for images. Where it has several, those within 0.1 eV of that one were tested too, and some lower ones, as where its prefactor is large. Its rate adds the waiting time over any of them that lengthens the wait by a quarter or more in some method. An untested one may still be the slowest. A rate is along that one way, and counts no time in any minimum but the start. A hop's end may fall further. A single hop may be undone, so these aren't the activation energies of diffusion. Climbing-image nudged elastic bands (NEBs) ran towards the likeliest neighbouring minima. A saddle was sought at each hump, and any that converged was relaxed down both sides, until saddles, or NEBs with no hump, joined the two ends, or a few rounds had run. The lowest hops found are given, with each sort of end in turn. Rates are from harmonic transition-state theory with quantum modes and no thermal expansion, times Skodje and Truhlar's tunnelling factor for a parabolic barrier. A prefactor is one saddle's rate divided by exp(−barrier/kT), so it includes the zero-point energy, which the barrier leaves out. Every method's rate has r²SCAN's prefactor, in which any other mode within 15 cm⁻¹ of zero counts as 15. The modes are the whole cell's, at the lower cutoff. Structures and charges are r²SCAN's. A metal counts as bonded to O and to H within 2.65 and 2.45 Å for In, 2.6 and 2.35 Å for Sn and 2.5 and 2.25 Å for Zn. A bond to O is broken or made if it passes that by 0.15 Å on both sides. Coordinates are in Å from the O, the vacant site, the H or the middle of two H.", "film's_making": "The film is modelled by 6 cubic and periodic cells of 150 atoms, with no surface and no hydrogen of their own. They're fully oxidised (In at +3, Sn at +4, Zn at +2), so no cation dopes them, and they have no carriers. A learned potential cooled each from a melt, at 30 K/ps from 1,900 to 700 K, at no pressure. Its cations began mixed at random, and cells so small can't show whether they would separate. r²SCAN relaxed the cells to zero pressure, though a cube keeps a shear stress, mostly of 1 to 2 GPa, and aged them: it put a vacancy (neutral, and +2) or a proton at each O, or a hydride beside each metal atom, relaxed, undid that and relaxed again, and kept forms that were over 0.04 eV lower with no O–O or metal–metal bond. A wider search can still find lower ones. A sputtered or ALD film isn't made so, and its structure may differ.", "known_errors": "A random sample of defects was repeated, across some tens of amorphous oxides of In or Sn with various other cations. At the same structures, 55 r²SCAN barriers differed in VASP by 0.04 eV (root mean square; 5% of their mean). Against the RPA at the same structures, 227 barriers differed by 14% of their mean in r²SCAN, 8% in HSE06, 7% in DD-PBE0 and 18% in HISS (root mean squares). On average r²SCAN's were 7% lower, and HISS's 7% higher. The following tests are of the same methods in amorphous In–Ga–Zn oxides, and not in this film. At 34 sites r²SCAN's search was repeated with twice the effort and another seed. Of their 50 lowest barriers, 37 stayed within 0.05 eV. The rest moved by a median of 24%, and three several-fold, mostly as the defect began in another form. At the full cutoff and with opposite finite differences, 12 hops' r²SCAN prefactors moved by 0.08 of a decade (root mean square; 20%), but the harmonic approximation itself wasn't tested. Converged again in cells eight times as large, in r²SCAN at the lower cutoff, 61 barriers moved by 0.10 eV (root mean square; 12% of their mean), and most where the defect rearranges the film widely. Nine more had saddles whose filled level lay over r²SCAN's conduction edge or within 0.3 eV of it, and at least four of those ionised. Even with their electrons kept at the defect, the nine fell by 25% on average (17% in HSE06 at those structures), and two by over 75%. ", "lab_check": "Nothing that this method gives for defects in this film has been checked against measurements. Against six measured amorphous oxides with Sn or Mg, HSE06's gaps were on average 31% too narrow, and HISS's and DD-PBE0's 12 and 15% off (root mean squares). What follows is of the same method in oxides of In, Ga and Zn alone. We found no measurement of single hops in a film, or of H⁻'s, so only H⁺'s long-range diffusion was tested. For H⁺ in crystalline In₂O₃, HSE06's diffusivity at 450 °C was 6 times the measured one, within our bar of 30 times, but its activation energy was 44% (0.21 eV) too high, which misses our bar of 25%. In amorphous InGaZnO₄, HSE06's diffusivity (a geometric mean of eight cells) was off from four measured ones by a factor of 12 (from the logarithms' root mean square), within the bar of 30, being about 12 times too low at 100 °C and 19 times too high at 400. Its activation energy was 54% (0.44 eV) over the slope through those four, which misses the bar of 25%, and the other methods' were 46 to 68% over. The search was widened after the first comparison, in which HSE06 had a factor of 14 and 61%. The four are from one study, by way of a later paper's figure, of films rich in H whose ratio we took to be 1:1:1, and don't lie on one line: deuterium's slope up to 200 °C is 0.89 eV, and H's from 300 °C is 1.29. In crystalline ZnO, where we set no bar as measured slopes disagree, HSE06's diffusivity at 300 °C was about 85 times two measured ones, which traps may lower. Models of films' anneals and transistors' drift that were built on like calculations have missed their tests against measurements.", "cell": {"atoms": "In40 Sn10 Zn10 O90", "side_Å": 12.52, "film's_density_g/cm³": 6.72}, "site": "cell 1, site 129, an O that was chosen at random, apart from its cell's others", "charges": [{"charge": "+1", "start": {"hydrogen_is": "a hydroxyl", "hydrogen": [{"nearest_O_Å": 0.973, "next_O_Å": 1.96, "between_those_O_Å": 2.68, "nearest_O's_metals": "Zn at 2.13 Å (4 O), In at 2.23 Å (7 O), In at 2.27 Å (6 O)", "Bader_charge_e": 0.58}]}, "search": "19 relaxations at neighbouring places, 36 NEBs and 45 saddles", "hops": [{"hop": "the proton moves to another O", "saddles_on_the_way": 1, "H_moves_Å": [1.03], "film's_change": {"furthest_move": "Zn by 1.07 Å", "move_over_0.5_Å": "1 Zn", "bonds_broken": "1 Zn–O", "bonds_made": "2 Zn–O"}, "saddle": {"its_unstable_mode_moves_most": "H", "hydrogen": [{"nearest_O_Å": 1.189, "next_O_Å": 1.25, "between_those_O_Å": 2.41, "nearest_O's_metals": "In at 2.10 Å (5 O), In at 2.12 Å (5 O), Zn at 2.32 Å (4 O)", "Bader_charge_e": 0.6}], "atoms_within_3.5_Å_of_the_moving_H_xyz": "H 0.00 0.00 0.00; O 0.97 -0.13 0.67; O -0.73 0.12 -1.01; Zn 1.22 -0.29 -1.63; O -1.40 1.55 1.25; In 0.46 1.32 2.13; O 0.98 -2.13 -1.25; In 1.31 -2.18 0.98; Zn -2.40 -0.03 1.38; In -1.21 -1.92 -1.64; In -1.97 1.90 -0.98; O -1.22 -1.24 2.43; O -2.61 -1.66 0.15; O 1.92 1.34 -2.20; In 1.45 3.00 -0.93; O 0.99 3.16 1.10", "imaginary_wavenumber_cm⁻¹": 772}, "end": {"hydrogen_is": "a hydroxyl", "hydrogen": [{"nearest_O_Å": 1.022, "next_O_Å": 1.55, "between_those_O_Å": 2.57, "nearest_O's_metals": "In at 2.09 Å (5 O), In at 2.12 Å (6 O)", "Bader_charge_e": 0.62}]}, "end_over_the_start_eV": {"r²SCAN": 0.2, "HSE06": 0.24, "DD-PBE0": 0.24, "HISS": 0.33, "HSE06, relaxed": 0.24}, "barrier_eV": {"r²SCAN": 0.38, "HSE06": 0.41, "DD-PBE0": 0.42, "HISS": 0.49, "HSE06, relaxed": 0.41}, "barrier's_range_across_methods": {"eV": 0.11, "percent_of_their_mean": 27}, "zero-point_change_eV": -0.13, "rates": {"100 °C": {"prefactor_THz": 600.0, "log10_of_the_rate_per_second": {"r²SCAN": 9.7, "HSE06": 9.2, "DD-PBE0": 9.2, "HISS": 8.1, "HSE06, relaxed": 9.2}, "range_in_decades": 1.6, "H's_rate_over_D's": 3.8}, "250 °C": {"prefactor_THz": 190.0, "log10_of_the_rate_per_second": {"r²SCAN": 10.6, "HSE06": 10.3, "DD-PBE0": 10.3, "HISS": 9.5, "HSE06, relaxed": 10.3}, "range_in_decades": 1.1, "H's_rate_over_D's": 2.7}, "400 °C": {"prefactor_THz": 110.0, "log10_of_the_rate_per_second": {"r²SCAN": 11.2, "HSE06": 10.9, "DD-PBE0": 10.9, "HISS": 10.3, "HSE06, relaxed": 10.9}, "range_in_decades": 0.9, "H's_rate_over_D's": 2.2}}}, {"hop": "the proton moves to another O", "saddles_on_the_way": 1, "H_moves_Å": [2.26], "film's_change": {"furthest_move": "O by 0.55 Å", "move_over_0.5_Å": "1 O and 1 Zn", "bonds_broken": "1 In–O and 1 Zn–O", "bonds_made": "1 In–O and 1 Zn–O"}, "saddle": {"its_unstable_mode_moves_most": "H", "hydrogen": [{"nearest_O_Å": 0.994, "next_O_Å": 1.71, "between_those_O_Å": 2.62, "nearest_O's_metals": "Zn at 1.94 Å (4 O), Zn at 2.06 Å (5 O), In at 2.09 Å (5 O)", "Bader_charge_e": 0.58}], "atoms_within_3.5_Å_of_the_moving_H_xyz": "H 0.00 0.00 0.00; O -0.26 0.12 0.95; O -0.02 -0.95 -1.42; Zn -1.38 -1.43 0.71; In 1.70 -0.14 1.64; In -1.16 0.75 -1.93; O -1.42 2.17 -0.28; O 2.02 1.74 0.57; Zn -1.06 1.87 1.68; Zn 1.92 -1.36 -1.57; O 2.44 -1.49 0.30; O -0.16 -2.59 1.83; O 0.46 2.13 -2.42; In 2.42 1.69 -1.49; O -3.15 -0.41 -1.34; O -3.03 -0.91 1.48; O -1.61 -3.07 -0.43", "imaginary_wavenumber_cm⁻¹": 81}, "end": {"hydrogen_is": "a hydroxyl", "hydrogen": [{"nearest_O_Å": 0.969, "next_O_Å": 1.97, "between_those_O_Å": 2.58, "nearest_O's_metals": "Zn at 1.99 Å (5 O), Zn at 2.03 Å (5 O), In at 2.09 Å (5 O)", "Bader_charge_e": 0.58}]}, "end_over_the_start_eV": {"r²SCAN": 0.33, "HSE06": 0.27, "DD-PBE0": 0.28, "HISS": 0.24, "HSE06, relaxed": 0.28}, "barrier_eV": {"r²SCAN": 0.52, "HSE06": 0.47, "DD-PBE0": 0.48, "HISS": 0.48, "HSE06, relaxed": 0.47}, "barrier's_range_across_methods": {"eV": 0.04, "percent_of_their_mean": 9}, "zero-point_change_eV": -0.02, "rates": {"100 °C": {"prefactor_THz": 2.8, "log10_of_the_rate_per_second": {"r²SCAN": 5.5, "HSE06": 6.0, "DD-PBE0": 6.0, "HISS": 6.0, "HSE06, relaxed": 6.0}, "range_in_decades": 0.6, "H's_rate_over_D's": 1.2}, "250 °C": {"prefactor_THz": 2.5, "log10_of_the_rate_per_second": {"r²SCAN": 7.4, "HSE06": 7.8, "DD-PBE0": 7.8, "HISS": 7.8, "HSE06, relaxed": 7.8}, "range_in_decades": 0.4, "H's_rate_over_D's": 1.1}, "400 °C": {"prefactor_THz": 2.3, "log10_of_the_rate_per_second": {"r²SCAN": 8.5, "HSE06": 8.8, "DD-PBE0": 8.8, "HISS": 8.8, "HSE06, relaxed": 8.8}, "range_in_decades": 0.3, "H's_rate_over_D's": 1.1}}}, {"hop": "the proton moves to another O", "saddles_on_the_way": 3, "H_moves_Å": [3.34], "film's_change": {"furthest_move": "O by 1.19 Å", "move_over_0.5_Å": "3 O and 1 Zn", "bonds_broken": "2 In–O and 2 Zn–O", "bonds_made": "1 In–O and 2 Zn–O"}, "saddle": {"its_unstable_mode_moves_most": "H", "hydrogen": [{"nearest_O_Å": 1.176, "next_O_Å": 1.34, "between_those_O_Å": 2.51, "nearest_O's_metals": "Sn at 2.08 Å (6 O), In at 2.19 Å (6 O), In at 2.45 Å (6 O)", "Bader_charge_e": 0.6}], "atoms_within_3.5_Å_of_the_moving_H_xyz": "H 0.00 0.00 0.00; O 0.07 0.52 -1.05; O -0.23 -0.63 1.15; Sn -1.52 -0.64 -1.75; O -2.47 0.11 -0.19; In -1.56 0.95 1.76; O 2.44 0.32 0.66; Zn 1.61 -1.10 1.68; O -0.05 2.44 0.99; O -0.75 -2.35 -0.95; In 2.20 0.39 -1.53; In -0.68 -2.89 1.07; In -0.08 2.96 -1.22; In 1.93 1.99 1.87; O 2.26 -1.66 -1.98", "imaginary_wavenumber_cm⁻¹": 905}, "end": {"hydrogen_is": "a hydroxyl", "hydrogen": [{"nearest_O_Å": 0.971, "next_O_Å": 2.07, "between_those_O_Å": 2.72, "nearest_O's_metals": "Sn at 2.14 Å (6 O), In at 2.25 Å (6 O), In at 2.36 Å (6 O)", "Bader_charge_e": 0.58}]}, "end_over_the_start_eV": {"r²SCAN": 0.62, "HSE06": 0.65, "DD-PBE0": 0.64, "HISS": 0.69, "HSE06, relaxed": 0.63}, "barrier_eV": {"r²SCAN": 0.77, "HSE06": 0.83, "DD-PBE0": 0.83, "HISS": 0.94, "HSE06, relaxed": 0.83}, "barrier's_range_across_methods": {"eV": 0.16, "percent_of_their_mean": 19}, "zero-point_change_eV": -0.12, "other_saddles_that_slow_it": [{"over_r²SCAN's_highest_eV": {"r²SCAN": -0.04, "HSE06": -0.09, "DD-PBE0": -0.09, "HISS": -0.2}, "imaginary_wavenumber_cm⁻¹": 52, "zero-point_change_eV": 0.0, "prefactor_THz": {"100 °C": 2.8, "250 °C": 2.9, "400 °C": 2.9}}], "rates": {"100 °C": {"prefactor_THz": 110.0, "log10_of_the_rate_per_second": {"r²SCAN": 2.5, "HSE06": 2.3, "DD-PBE0": 2.3, "HISS": 1.4, "HSE06, relaxed": 2.3}, "range_in_decades": 1.2, "H's_rate_over_D's": 1.2}, "250 °C": {"prefactor_THz": 42.0, "log10_of_the_rate_per_second": {"r²SCAN": 5.3, "HSE06": 5.1, "DD-PBE0": 5.1, "HISS": 4.5, "HSE06, relaxed": 5.2}, "range_in_decades": 0.8, "H's_rate_over_D's": 1.2}, "400 °C": {"prefactor_THz": 24.0, "log10_of_the_rate_per_second": {"r²SCAN": 6.9, "HSE06": 6.7, "DD-PBE0": 6.7, "HISS": 6.3, "HSE06, relaxed": 6.7}, "range_in_decades": 0.6, "H's_rate_over_D's": 1.2}}, "notes": ["Its rates, and H's over D's (in r²SCAN), count the other saddle given too, while the barrier and the prefactor beside them are those of r²SCAN's highest alone. A height over it is from single points at both saddles, as the search left them, with spin tested only at a narrow gap. Relaxed HSE06 takes HSE06's."]}]}, {"charge": "−1", "start": {"hydrogen_is": "H on metal", "hydrogen": [{"nearest_O_Å": 2.439, "its_metals": "Sn at 1.82 Å (5 O), In at 1.99 Å (6 O)", "Bader_charge_e": -0.44}]}, "search": "22 relaxations at neighbouring places, 12 NEBs and 20 saddles", "ionising": "It can give electrons to the conduction band, as it becomes a hydroxyl. In r²SCAN the lowest such way found has its top 0.93 eV over the start. That is only an upper bound, and has no rate, since the band lies well over its true edge at this k-point. That way is lower than any hop that was found at this charge, so in r²SCAN it would probably ionise first.", "hops": [{"hop": "H moves among the metals", "saddles_on_the_way": 1, "H_moves_Å": [2.69], "film's_change": {"furthest_move": "O by 0.65 Å", "move_over_0.5_Å": "2 O"}, "saddle": {"its_unstable_mode_moves_most": "H", "hydrogen": [{"nearest_O_Å": 2.101, "its_metals": "In at 1.78 Å (5 O), In at 2.33 Å (5 O)", "Bader_charge_e": -0.4}], "atoms_within_3.5_Å_of_the_moving_H_xyz": "H 0.00 0.00 0.00; In 0.67 -1.00 -1.31; O -1.19 1.43 0.98; In 0.13 2.26 -0.53; O 0.92 -2.08 0.68; Zn -1.09 -1.93 1.10; O 1.21 1.03 -2.00; O 1.19 0.33 2.42; Sn 2.36 -0.65 1.20; O -2.62 -1.37 0.00; O -1.51 1.86 -1.84; Sn -0.80 0.74 2.86; In -2.94 0.87 -0.04; O -1.02 -1.19 -2.65; O 2.95 -0.80 -0.76; O -1.37 -1.22 2.85", "imaginary_wavenumber_cm⁻¹": 283}, "end": {"hydrogen_is": "H on metal", "hydrogen": [{"nearest_O_Å": 2.218, "its_metals": "Zn at 1.70 Å (4 O), In at 1.79 Å (5 O)", "Bader_charge_e": -0.39}]}, "end_over_the_start_eV": {"r²SCAN": 0.83, "HSE06": 0.76, "DD-PBE0": 0.76, "HISS": 0.7, "HSE06, relaxed": 0.75}, "barrier_eV": {"r²SCAN": 1.07, "HSE06": 1.09, "DD-PBE0": 1.09, "HISS": 1.19, "HSE06, relaxed": 1.08}, "barrier's_range_across_methods": {"eV": 0.13, "percent_of_their_mean": 12}, "zero-point_change_eV": -0.05, "rates": {"100 °C": {"prefactor_THz": 50.0, "log10_of_the_rate_per_second": {"r²SCAN": -0.7, "HSE06": -1.0, "DD-PBE0": -1.1, "HISS": -2.4, "HSE06, relaxed": -0.9}, "range_in_decades": 1.7, "H's_rate_over_D's": 1.4}, "250 °C": {"prefactor_THz": 41.0, "log10_of_the_rate_per_second": {"r²SCAN": 3.3, "HSE06": 3.1, "DD-PBE0": 3.1, "HISS": 2.1, "HSE06, relaxed": 3.2}, "range_in_decades": 1.2, "H's_rate_over_D's": 1.3}, "400 °C": {"prefactor_THz": 38.0, "log10_of_the_rate_per_second": {"r²SCAN": 5.6, "HSE06": 5.4, "DD-PBE0": 5.4, "HISS": 4.6, "HSE06, relaxed": 5.5}, "range_in_decades": 1.0, "H's_rate_over_D's": 1.3}}}]}], "note_on_the_runs": "A run of rough relaxations has up to four, with the time of all and the steps of the longest.", "run_times": ["rough r²SCAN relaxations of a search, in our DFT code, 12 runs (151 atoms): 112 to 1,320 s each on 4 vCPUs (AMD EPYC, Intel Xeon).", "rough r²SCAN bands, with their saddles and descents, in our DFT code, 48 runs (151 atoms): 160 to 7,647 s each on 4 vCPUs (AMD EPYC, Intel Xeon).", "r²SCAN saddle search and single point, in our DFT code, 5 runs (151 atoms): 258 to 972 s each on 8 vCPUs (AMD EPYC, Intel Xeon).", "single points in HSE06, DD-PBE0, HISS, with the search for lower states, in our DFT code, 8 runs (151 atoms): 36 to 56 s each on one H100.", "HSE06 saddle search and single point, in our DFT code, 4 runs (151 atoms): 29 to 35 s each on one H100.", "r²SCAN relaxation and single point, in our DFT code, 4 runs (151 atoms): 198 to 660 s each on 8 vCPUs (AMD EPYC, Intel Xeon).", "HSE06 relaxation and single point, in our DFT code, 4 runs (151 atoms): 20 to 31 s each on one H100.", "the whole cell's rough r²SCAN force constants, by finite differences, in our DFT code, 7 runs (151 atoms): 165 to 213 s each on one H100.", "single points in r²SCAN, HSE06, DD-PBE0, HISS, with the search for lower states, in our DFT code, 2 runs (151 atoms): 41 to 46 s each on one H100."]}